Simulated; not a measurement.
{"formula": "Ti2Pd2Au3", "space_group": "C2/m", "property": "relaxed structure and formation energy", "method": {"name": "r²SCAN", "program": "our DFT code", "known_error": "On alloys and other crystals with few anions or none in our tests, it missed measured formation enthalpies by 0.05 eV per atom and volumes by 1.5% on average. Its competing phases and elements may have used any of our builds. Put on one zero, their energies agreed within 0.13 meV per atom in nine of ten, but about one magnetic run in fifty ended in another state."}, "notes": ["A learned potential took the relaxation's first steps, and DFT finished it. No distortion of lower symmetry was looked for, except any that an order of spins or orbitals brings, so the crystal may be unstable against one.", "The values with spin–orbit coupling rest on a further run, with no atom moved. All the others leave it out. In our tests on six compounds, our DFT code and VASP differed by 0.01 eV per atom on average in the coupling's effect on the formation energy.", "The hull is built from a list of measured and predicted phases of these elements, in the same method. Most of those were relaxed by a learned potential and then loosely by DFT, which in a few left the potential's cell as it was.", "In our tests the cohesive energies of 22 transition metals missed by 0.4 eV per atom on average, and a compound carries its elements' errors in proportion.", "The states at the Fermi level are averaged over about 0.1 eV.", "A label such as Au1 counts that element's sites, in the structure's order.", "The formation energy is relative to ω-Ti (lower in r²SCAN than its usual form), fcc Pd (ferromagnetic in r²SCAN, unlike the real metal; the moments lower that metal by about 10 meV per Pd atom) and fcc Au.", "Our list of phases has no other structure of this formula, so none was compared.", "This is the lowest state found from 14 collinear starts."], "structure": {"cell": {"a": 9.007, "b": 3.806, "c": 6.576, "beta": 96.77}, "sites": [["Ti", "4i", 0.4168, 0, 0.2686], ["Pd", "4i", 0.2847, 0, 0.8573], ["Au", "2a", 0, 0, 0], ["Au", "4i", 0.1381, 0, 0.431]], "relaxed_in": "r²SCAN", "before_relaxation": {"source": "a calculated one from the Alexandria database", "space_group": "C2/m", "cell": {"a": 9.087, "b": 3.838, "c": 6.627, "beta": 96.94}, "sites": [["Ti", "4i", 0.4168, 0, 0.2684], ["Pd", "4i", 0.2846, 0, 0.8575], ["Au", "2a", 0, 0, 0], ["Au", "4i", 0.1379, 0, 0.4312]]}}, "values": {"formation_energy_eV_per_atom": -0.527, "energy_above_hull_meV_per_atom": 17, "cohesive_energy_eV_per_atom": 4.5, "band_gap_eV": 0.0, "states_at_fermi_level_per_eV_per_atom": 0.55, "unenhanced_sommerfeld_coefficient_mJ_per_K2_per_mol_of_atoms": 1.29, "density_g_per_cm3": 13.34, "volume_Å3_per_atom": 15.99, "magnetic_order": "none", "formation_energy_with_spin_orbit_eV_per_atom": -0.552, "band_gap_with_spin_orbit_eV": 0.0, "states_at_fermi_level_with_spin_orbit_per_eV_per_atom": 0.53, "dimensions_of_bonding": 3, "is_polar": false, "nearest_neighbours_Å": {"Ti–Pd": 2.69, "Au–Au": 2.75, "Ti–Au": 2.76}, "neighbours": {"Ti": "4 Pd (2 at 2.69, 1 at 2.82 and 1 at 2.90 Å), 7 Au at 2.76 to 2.87 Å and 1 Ti at 3.23 Å [cuboctahedron]", "Pd": "4 Ti (2 at 2.69, 1 at 2.82 and 1 at 2.90 Å), 2 Pd at 2.79 Å and 6 Au (2 at 2.80, 3 at 2.83 and 1 at 2.95 Å) [cuboctahedron]", "Au1": "4 Ti at 2.76 Å, 6 Pd (4 at 2.80 and 2 at 2.83 Å) and 2 Au at 2.96 Å [cuboctahedron]", "Au2": "4 Au (1 at 2.75, 2 at 2.84 and 1 at 2.96 Å), 5 Ti (2 at 2.83, 1 at 2.84 and 2 at 2.87 Å) and 3 Pd (2 at 2.83 and 1 at 2.95 Å) [cuboctahedron]"}, "lowest_mixture_of_other_formulas": [{"formula": "TiPdAu", "space_group": "I4mm", "share_of_atoms": 0.673, "formation_energy_eV_per_atom": -0.63, "structure_is_from": "Alexandria"}, {"formula": "Ti2Pd3Au6", "space_group": "C2/m", "share_of_atoms": 0.225, "formation_energy_eV_per_atom": -0.395, "structure_is_by_analogy": true}, {"formula": "TiAu4", "space_group": "I4/m", "share_of_atoms": 0.102, "formation_energy_eV_per_atom": -0.305, "structure_is_from": "the Materials Project"}], "energy_above_that_mixture_meV_per_atom": 17}, "run_times": {"relaxation_and_ground_state": ["The learned potential PET-MAD, first guess at the structure, which DFT may not use (7 atoms): 10 s on 4 vCPUs (Intel Xeon).", "Our DFT code, r²SCAN single point, 8 runs (7 atoms): from 9 s (360 k-points, light settings) to 32 s (300 k-points, spin-polarised, light settings) on 4 vCPUs, summing to 2.5 min.", "Our DFT code, r²SCAN single point, 14 runs: from 10 s (7 atoms, 810 k-points) to 61 s (14 atoms, 432 k-points, spin-polarised) on 16 vCPUs (AMD EPYC), summing to 5.3 min.", "Our DFT code, r²SCAN relaxation, 2 runs (7 atoms, 360 k-points, spin-polarised, 8 steps): 35 to 37 s each on 16 vCPUs (AMD EPYC).", "Our DFT code, r²SCAN single point with band energies (7 atoms, 400 k-points, bands at 533 k-points): 15 s on 16 vCPUs (AMD EPYC).", "Our DFT code, r²SCAN single point with density of states (7 atoms, 192 k-points, 1,536-point k-mesh for the density of states): 10 s on 16 vCPUs (AMD EPYC).", "Our DFT code, r²SCAN+SOC single point with density of states (7 atoms, 192 k-points, 1,536-point k-mesh for the density of states): 36 s on 16 vCPUs (AMD EPYC).", "Together these used 2.2 vCPU-hours."]}}